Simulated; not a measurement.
{"subject": "A step of wet etching: the Si–C bond of Si(OH)₂F–CH₃, attacked in water by HF, with 3 further water molecules", "context": "The cluster is a free molecule that stands for one site of a low-k organosilicate, with no lattice to hold it. The etchant is met in dilute HF. Clusters and etchants are crossed systematically, so this needn't be a workable etch, and one step's rate isn't a film's etch rate.", "cluster_smiles": "O[Si:1](O)(F)[CH3:2]", "etchant_smiles": "[FH:3]", "numbered_atoms": "1 is the centre, 2 leaves it, and 3 or an atom like it attacks. Protons on N, O, S and halogens are free to move, so the names are of the starting forms.", "total_charge": 0, "method": {"search": "A learned potential (OrbMol-v2), with a correction for the solvent that we fitted to DFT, searched at random for the complexes, intermediates and saddles, with protons passing directly or by way of the other molecules. It kept only paths on which the named etchant breaks the named bond, though a water may bind the centre too, and which leave the cluster's other bonds whole. So an attack by another of the molecules, on another bond or on a capping group may be faster. Most of that search ran on a quicker network that we taught to copy the potential, which then refined the lowest. All structures are closed shells, so no path by way of radicals, or of the solid's own electrons and holes, was searched.", "structures_and_vibrations": "B3LYP-D4 in PySCF, in a C-PCM continuum of water with SMD's radii (but at least 2 Å for metals), then converged the lowest candidates, followed each saddle downhill to both its ends by relaxations in short steps, and gave the vibrations, by differences of its forces. Its basis is def2-SVP on H to F, and def2-TZVP on heavier atoms without the main groups' f functions, with diffuse functions on N, chalcogens and halogens. Every structure, vibration and energy here is from DFT or beyond. ", "energies": "Final energies are single points by PySCF, in the def2-TZVPD basis with density fitting, in SMD's continuum of water at 25 °C, with SMD18's radii for Br and I and at least 2 Å for each metal. Elements past Kr have def2's scalar-relativistic core potentials, and there is no other relativity, no spin–orbit coupling and no counterpoise correction. The second continuum is C-PCM, with 1.2 times the van der Waals radii (1.32 Å for H, and at least 2.4 Å for metals) and no surface tensions. The values in a vacuum are on the same structures. There most ions with two or more negative charges don't bind their last electrons, which only the basis holds in. CCSD(T) is a composite estimate of its basis limit in a vacuum, with ωB97M-V's solvation energy added: Hartree–Fock in quadruple zeta, MP2's correlation extrapolated from triple and quadruple zeta (both by PySCF), and Psi4's DLPNO-CCSD(T) less its local MP2 in triple zeta, with its normal cut-offs, but for a tight one on pairs and looser ones on triples. The bases are jun-cc-pV(n+d)Z for H, B to F and Al to Cl, cc-pwCVnZ for the d block, and aug-cc-pwCVnZ less its highest diffuse shell for the heavier p block, with core potentials from Cu on. The d block's outer cores and the heavier p block's d shells are correlated, and other cores are frozen. On 14 small reactions of ours, the local approximation was 0.014 eV (0.6% of their mean size) from canonical CCSD(T) on average, and at most 0.04 eV (3%), and bound every complex a little too weakly.", "charges_and_bond_orders": "Charges, Wiberg's bond orders (both in intrinsic atomic orbitals) and frontier levels are ωB97M-V's in SMD. Atoms are numbered by their lines in that point's own structure, and angles are in degrees.", "free_energies": "A free energy adds to each method's energy the zero-point and thermal terms of a rigid rotor and harmonic oscillator, with Grimme's free-rotor entropy for soft modes, at 1 mol/L. Each state is the lowest arrangement that was found for it, with no symmetry number or entropy of conformers, so values are for one bond. Changes of conformer and of hydrogen bonds, the moves of protons away from an intermediate's centre or within the reactants' and products' complexes, and a metal's uptake of water are all taken to be fast.", "barriers_and_rates": "The barrier is the largest rise in free energy along the path, from the separate reactants, their complex, or any intermediate that is reached before that rise's top. B3LYP-D4, with estimated thermal terms, judges which minima off the path are so reached. But where such a minimum seemed deep enough to raise the barrier, and its way in lay within about 30 kJ/mol of that top, ωB97M-V at 25 °C settles it for all methods. Every method's barrier is along the path that is lowest by ωB97M-V, which needn't be its own lowest. Rates are Eyring's, with no tunnelling or recrossing. The continuum is that of pure water at 25 °C at every temperature, which is a rough stand-in for a hot or concentrated bath, and its own entropy is counted in the energy. Bringing molecules together costs a gas's entropy here, so a barrier from the separate reactants probably grows too fast with temperature, by roughly 15 kJ/mol in 100 K, and these rates give no reliable activation energy."}, "known_errors": "These calculations missed their check against measurements, in every method. On 31 measured rates of molecules in water, ωB97M-V's barriers are 13 kJ/mol (17%) off on average, which is over a hundredfold in rate. It orders 49 of 53 clearly different pairs of molecules' rates rightly, but its differences are about as far off as the measured ones are large. Against 19 etch rates of Si, Ge and their compounds, each taken as one site's barrier, it's 27 kJ/mol (30%) off, and orders only 16 of 21 clear pairs rightly, so it doesn't predict selectivities. Its 22 activation energies are 30 kJ/mol (51%) too low on average. No molecule tested an oxidation, fluoride's attack on Si, or any bond of Si or Ge but Si–O, and nothing tested HfO₂, ZrO₂, a low-k film or any III–V compound but AlN. In our own tests, three new searches in place of the one, with an earlier and less thorough way of following them up, moved 102 barriers by 4 kJ/mol (6%) on average, 13 of them by over 10, and by at most 26. Converging and vibrating the structures again in a triple-zeta basis on every atom moved 21 smaller cases' barriers by 1.2 kJ/mol (1.4%) on average, and by at most 4. The forces leave out the grid's response. Adding it, on a finer grid, moved 34 structures' free energies by 0.3 kJ/mol on average (0.4% of a typical barrier), and by at most 3.", "separate_reactants": {"about": "The zero of every level is the cluster alone at 1 mol/L, and the etchant together with its waters at 1 mol/L, each in the continuum.", "cluster": {"centre": "Si2", "centre's_charge": 1.91, "centre's_neighbours": [{"atoms": "Si2–C1", "group": "CH₃, which leaves", "length_ang": 1.829, "bond_order": 0.83, "charge": -0.95}, {"atoms": "Si2–O3", "group": "OH", "length_ang": 1.637, "bond_order": 0.77, "charge": -0.91, "hydrogen_bonds_accepted": 0, "angle_from_the_leaving_atom": 110}, {"atoms": "Si2–O4", "group": "OH", "length_ang": 1.637, "bond_order": 0.77, "charge": -0.91, "hydrogen_bonds_accepted": 0, "angle_from_the_leaving_atom": 110}, {"atoms": "Si2–F5", "group": "F", "length_ang": 1.627, "bond_order": 0.61, "charge": -0.6, "hydrogen_bonds_accepted": 0, "angle_from_the_leaving_atom": 110}], "highest_filled_eV": -11.756, "lowest_empty_eV": 0.713}, "etchant_with_its_waters": {"molecules": "HF + 3 H₂O", "highest_filled_eV": -11.694}}, "mechanism": "associative: the centre takes a new group, and the bond breaks afterwards", "lowest_path_found": [{"point": "the reactants' complex", "molecules": "SiCH₅O₂F + HF + 3 H₂O", "free_energy_at_25_C_kJ_per_mol": {"ωB97M-V": 20.2, "PBE0-D3(BJ)": 14.5, "r²SCAN-D4": 9.5, "LC-ωPBE-D3(BJ)": 20.0, "CCSD(T)": 25.5, "ωB97M-V in C-PCM": 22.9}, "energy_without_thermal_terms_by_ωB97M-V_kJ_per_mol": -33.7, "centre": "Si2", "centre's_charge": 1.9, "centre's_neighbours": [{"atoms": "Si2–C5", "group": "CH₃, which leaves", "length_ang": 1.834, "bond_order": 0.82, "charge": -0.95}, {"atoms": "Si2–O1", "group": "OH", "length_ang": 1.631, "bond_order": 0.8, "charge": -0.93, "hydrogen_bonds_accepted": 0, "angle_from_the_leaving_atom": 111}, {"atoms": "Si2–O3", "group": "OH", "length_ang": 1.64, "bond_order": 0.75, "charge": -0.91, "hydrogen_bonds_accepted": 1, "angle_from_the_leaving_atom": 115}, {"atoms": "Si2–F4", "group": "F", "length_ang": 1.627, "bond_order": 0.6, "charge": -0.6, "hydrogen_bonds_accepted": 0, "angle_from_the_leaving_atom": 108}]}, {"point": "saddle 1", "what": "Between the two ends of its descents, Si2–F6 forms and H21 moves from F6 to O9.", "unstable_mode_per_cm": "153i", "that_mode_mostly_changes": ["Si2–F6", "F6–H21"], "free_energy_at_25_C_kJ_per_mol": {"ωB97M-V": 50.4, "PBE0-D3(BJ)": 51.2, "r²SCAN-D4": 44.0, "LC-ωPBE-D3(BJ)": 52.2, "CCSD(T)": 59.3, "ωB97M-V in C-PCM": 57.8}, "energy_without_thermal_terms_by_ωB97M-V_kJ_per_mol": -6.8, "centre": "Si2", "centre's_charge": 1.87, "centre's_neighbours": [{"atoms": "Si2–C5", "group": "CH₃, which leaves", "length_ang": 1.856, "bond_order": 0.79, "charge": -0.94}, {"atoms": "Si2–O1", "group": "OH", "length_ang": 1.673, "bond_order": 0.7, "charge": -0.89, "hydrogen_bonds_accepted": 1, "angle_from_the_leaving_atom": 119}, {"atoms": "Si2–O3", "group": "OH", "length_ang": 1.656, "bond_order": 0.75, "charge": -0.91, "hydrogen_bonds_accepted": 0, "angle_from_the_leaving_atom": 120}, {"atoms": "Si2–F4", "group": "F", "length_ang": 1.663, "bond_order": 0.54, "charge": -0.64, "hydrogen_bonds_accepted": 0, "angle_from_the_leaving_atom": 100}, {"atoms": "Si2–F6", "group": "F", "length_ang": 2.149, "bond_order": 0.22, "charge": -0.63, "hydrogen_bonds_accepted": 1, "angle_from_the_leaving_atom": 86}], "other_changing_bonds": [{"atoms": "F6–H21", "length_ang": 1.305, "bond_order": 0.27}, {"atoms": "O9–H21", "length_ang": 1.084, "bond_order": 0.55}]}, {"point": "intermediate 1", "what": "an adduct", "molecules": "SiCH₅O₂F₂⁻ + H₃O⁺ + 2 H₂O", "free_energy_at_25_C_kJ_per_mol": {"ωB97M-V": 41.7, "PBE0-D3(BJ)": 43.1, "r²SCAN-D4": 34.1, "LC-ωPBE-D3(BJ)": 45.7, "CCSD(T)": 47.8, "ωB97M-V in C-PCM": 48.6}, "energy_without_thermal_terms_by_ωB97M-V_kJ_per_mol": -28.6, "centre": "Si2", "centre's_charge": 1.86, "centre's_neighbours": [{"atoms": "Si2–C5", "group": "CH₃, which leaves", "length_ang": 1.868, "bond_order": 0.78, "charge": -0.93}, {"atoms": "Si2–O1", "group": "OH", "length_ang": 1.712, "bond_order": 0.64, "charge": -0.85, "hydrogen_bonds_accepted": 1, "angle_from_the_leaving_atom": 121}, {"atoms": "Si2–O3", "group": "OH", "length_ang": 1.696, "bond_order": 0.68, "charge": -0.88, "hydrogen_bonds_accepted": 1, "angle_from_the_leaving_atom": 123}, {"atoms": "Si2–F4", "group": "F", "length_ang": 1.748, "bond_order": 0.47, "charge": -0.67, "hydrogen_bonds_accepted": 0, "angle_from_the_leaving_atom": 92}, {"atoms": "Si2–F6", "group": "F", "length_ang": 1.748, "bond_order": 0.45, "charge": -0.64, "hydrogen_bonds_accepted": 1, "angle_from_the_leaving_atom": 94}]}, {"point": "saddle 2", "what": "Between the two ends of its descents, Si2–C5 breaks, H20 moves from O9 to C5 and H21 moves from O8 to O9.", "unstable_mode_per_cm": "1262i", "that_mode_mostly_changes": ["O9–H20", "C5–H20"], "free_energy_at_25_C_kJ_per_mol": {"ωB97M-V": 150.4, "PBE0-D3(BJ)": 148.7, "r²SCAN-D4": 133.6, "LC-ωPBE-D3(BJ)": 152.0, "CCSD(T)": 159.6, "ωB97M-V in C-PCM": 158.7}, "energy_without_thermal_terms_by_ωB97M-V_kJ_per_mol": 97.0, "centre": "Si2", "centre's_charge": 1.92, "centre's_neighbours": [{"atoms": "Si2–C5", "group": "CH₄, which leaves", "length_ang": 2.05, "bond_order": 0.44, "charge": -0.89}, {"atoms": "Si2–O1", "group": "OH", "length_ang": 1.656, "bond_order": 0.75, "charge": -0.92, "hydrogen_bonds_accepted": 0, "angle_from_the_leaving_atom": 126}, {"atoms": "Si2–O3", "group": "OH", "length_ang": 1.67, "bond_order": 0.72, "charge": -0.92, "hydrogen_bonds_accepted": 0, "angle_from_the_leaving_atom": 115}, {"atoms": "Si2–F4", "group": "F", "length_ang": 1.684, "bond_order": 0.51, "charge": -0.65, "hydrogen_bonds_accepted": 0, "angle_from_the_leaving_atom": 85}, {"atoms": "Si2–F6", "group": "F", "length_ang": 1.707, "bond_order": 0.5, "charge": -0.65, "hydrogen_bonds_accepted": 0, "angle_from_the_leaving_atom": 85}], "other_changing_bonds": [{"atoms": "C5–H20", "length_ang": 1.341, "bond_order": 0.44}, {"atoms": "O9–H20", "length_ang": 1.306, "bond_order": 0.34}], "other_imaginary_modes_counted_as_real_per_cm": ["10i"]}, {"point": "the products' complex", "molecules": "SiH₂O₂F₂ + CH₄ + 3 H₂O", "free_energy_at_25_C_kJ_per_mol": {"ωB97M-V": -89.0, "PBE0-D3(BJ)": -83.2, "r²SCAN-D4": -95.0, "LC-ωPBE-D3(BJ)": -81.4, "CCSD(T)": -94.8, "ωB97M-V in C-PCM": -90.5}, "energy_without_thermal_terms_by_ωB97M-V_kJ_per_mol": -129.6, "centre": "Si2", "centre's_charge": 2.05, "centre's_neighbours": [{"atoms": "Si2–C5", "group": "CH₄, which leaves", "length_ang": 3.841, "bond_order": 0, "charge": -0.67}, {"atoms": "Si2–O1", "group": "OH", "length_ang": 1.601, "bond_order": 0.82, "charge": -0.94, "hydrogen_bonds_accepted": 0}, {"atoms": "Si2–O3", "group": "OH", "length_ang": 1.602, "bond_order": 0.82, "charge": -0.94, "hydrogen_bonds_accepted": 0}, {"atoms": "Si2–F4", "group": "F", "length_ang": 1.605, "bond_order": 0.63, "charge": -0.59, "hydrogen_bonds_accepted": 0}, {"atoms": "Si2–F6", "group": "F", "length_ang": 1.607, "bond_order": 0.62, "charge": -0.59, "hydrogen_bonds_accepted": 0}], "imaginary_modes_counted_as_real_per_cm": ["38i"]}], "barrier": {"at_25_C_kJ_per_mol": {"ωB97M-V": 150.4, "PBE0-D3(BJ)": 148.7, "r²SCAN-D4": 133.6, "LC-ωPBE-D3(BJ)": 152.0, "CCSD(T)": 159.6, "ωB97M-V in C-PCM": 158.7}, "range_over_the_methods_kJ_per_mol": 26.0, "that_range_as_percent_of_ωB97M-V's_barrier": 17, "by_ωB97M-V_it_runs": "from the separate reactants to saddle 2", "its_parts_by_ωB97M-V_kJ_per_mol": {"energy_in_a_vacuum": 130.9, "the_continuum": -33.9, "zero_point_energy": 3.1, "thermal_enthalpy": -1.2, "minus_T_times_entropy": 51.6}, "the_same_rise_by_the_structures'_B3LYP-D4_kJ_per_mol": 166.6}, "rates": [{"celsius": 25, "barrier_by_ωB97M-V_kJ_per_mol": 150.4, "log10_of_the_rate_per_second_with_1_mol_per_L_of_etchant": {"ωB97M-V": -13.5, "PBE0-D3(BJ)": -13.3, "r²SCAN-D4": -10.6, "LC-ωPBE-D3(BJ)": -13.8, "CCSD(T)": -15.2, "ωB97M-V in C-PCM": -15.0}, "log10_of_the_dilute_rate_constant_from_the_separate_reactants_by_ωB97M-V_L_per_mol_s": -13.5}, {"celsius": 80, "barrier_by_ωB97M-V_kJ_per_mol": 160.3, "log10_of_the_rate_per_second_with_1_mol_per_L_of_etchant": {"ωB97M-V": -10.8, "PBE0-D3(BJ)": -10.6, "r²SCAN-D4": -8.4, "LC-ωPBE-D3(BJ)": -11.1, "CCSD(T)": -12.2, "ωB97M-V in C-PCM": -12.1}}], "another_path": {"mechanism": "associative: the centre takes a new group, and the bond breaks afterwards", "points": ["the reactants' complex", {"point": "saddle 3", "what": "Between the two ends of its descents, Si2–F6 forms, H16 moves from O9 to O3, H19 moves from F6 to O8 and H21 moves from O8 to O9.", "unstable_mode_per_cm": "248i", "that_mode_mostly_changes": ["F6–H19", "O8–H19", "Si2–F6"], "free_energy_at_25_C_kJ_per_mol": {"ωB97M-V": 58.5, "PBE0-D3(BJ)": 61.0, "r²SCAN-D4": 52.8, "LC-ωPBE-D3(BJ)": 61.5, "CCSD(T)": 66.4, "ωB97M-V in C-PCM": 65.5}, "energy_without_thermal_terms_by_ωB97M-V_kJ_per_mol": 7.5, "centre": "Si2", "centre's_charge": 1.86, "centre's_neighbours": [{"atoms": "Si2–C5", "group": "CH₃, which leaves", "length_ang": 1.855, "bond_order": 0.8, "charge": -0.93}, {"atoms": "Si2–O1", "group": "OH", "length_ang": 1.662, "bond_order": 0.74, "charge": -0.92, "hydrogen_bonds_accepted": 0, "angle_from_the_leaving_atom": 119}, {"atoms": "Si2–O3", "group": "OH", "length_ang": 1.659, "bond_order": 0.72, "charge": -0.9, "hydrogen_bonds_accepted": 1, "angle_from_the_leaving_atom": 118}, {"atoms": "Si2–F4", "group": "F", "length_ang": 1.682, "bond_order": 0.54, "charge": -0.64, "hydrogen_bonds_accepted": 0, "angle_from_the_leaving_atom": 100}, {"atoms": "Si2–F6", "group": "F", "length_ang": 2.145, "bond_order": 0.21, "charge": -0.58, "hydrogen_bonds_accepted": 1, "angle_from_the_leaving_atom": 84}], "other_changing_bonds": [{"atoms": "F6–H19", "length_ang": 1.171, "bond_order": 0.38}, {"atoms": "O8–H19", "length_ang": 1.178, "bond_order": 0.45}], "other_imaginary_modes_counted_as_real_per_cm": ["24i"]}, {"point": "intermediate 2", "what": "an adduct", "molecules": "SiCH₆O₂F₂ + 3 H₂O", "free_energy_at_25_C_kJ_per_mol": {"ωB97M-V": 26.1, "PBE0-D3(BJ)": 31.2, "r²SCAN-D4": 26.0, "LC-ωPBE-D3(BJ)": 30.9, "CCSD(T)": 26.9, "ωB97M-V in C-PCM": 26.6}, "energy_without_thermal_terms_by_ωB97M-V_kJ_per_mol": -34.2, "centre": "Si2", "centre's_charge": 1.89, "centre's_neighbours": [{"atoms": "Si2–C5", "group": "CH₃, which leaves", "length_ang": 1.858, "bond_order": 0.79, "charge": -0.94}, {"atoms": "Si2–O1", "group": "OH", "length_ang": 1.677, "bond_order": 0.7, "charge": -0.88, "hydrogen_bonds_accepted": 1, "angle_from_the_leaving_atom": 122}, {"atoms": "Si2–O3", "group": "OH₂", "length_ang": 1.934, "bond_order": 0.38, "charge": -0.73, "hydrogen_bonds_accepted": 0, "angle_from_the_leaving_atom": 89}, {"atoms": "Si2–F4", "group": "F", "length_ang": 1.7, "bond_order": 0.52, "charge": -0.65, "hydrogen_bonds_accepted": 0, "angle_from_the_leaving_atom": 97}, {"atoms": "Si2–F6", "group": "F", "length_ang": 1.643, "bond_order": 0.6, "charge": -0.6, "hydrogen_bonds_accepted": 0, "angle_from_the_leaving_atom": 120}]}, {"point": "saddle 4", "what": "Between the two ends of its descents, Si2–C5 breaks, H19 moves from O8 to C5 and H21 moves from O3 to O8.", "unstable_mode_per_cm": "1255i", "that_mode_mostly_changes": ["O8–H19", "C5–H19"], "free_energy_at_25_C_kJ_per_mol": {"ωB97M-V": 151.9, "PBE0-D3(BJ)": 150.4, "r²SCAN-D4": 135.3, "LC-ωPBE-D3(BJ)": 153.8, "CCSD(T)": 161.0, "ωB97M-V in C-PCM": 160.1}, "energy_without_thermal_terms_by_ωB97M-V_kJ_per_mol": 96.9, "centre": "Si2", "centre's_charge": 1.92, "centre's_neighbours": [{"atoms": "Si2–C5", "group": "CH₄, which leaves", "length_ang": 2.05, "bond_order": 0.44, "charge": -0.9}, {"atoms": "Si2–O1", "group": "OH", "length_ang": 1.67, "bond_order": 0.72, "charge": -0.92, "hydrogen_bonds_accepted": 0, "angle_from_the_leaving_atom": 115}, {"atoms": "Si2–O3", "group": "OH", "length_ang": 1.656, "bond_order": 0.75, "charge": -0.93, "hydrogen_bonds_accepted": 0, "angle_from_the_leaving_atom": 125}, {"atoms": "Si2–F4", "group": "F", "length_ang": 1.698, "bond_order": 0.5, "charge": -0.65, "hydrogen_bonds_accepted": 0, "angle_from_the_leaving_atom": 85}, {"atoms": "Si2–F6", "group": "F", "length_ang": 1.694, "bond_order": 0.5, "charge": -0.65, "hydrogen_bonds_accepted": 0, "angle_from_the_leaving_atom": 85}], "other_changing_bonds": [{"atoms": "C5–H19", "length_ang": 1.341, "bond_order": 0.44}, {"atoms": "O8–H19", "length_ang": 1.306, "bond_order": 0.34}]}, "the products' complex"], "barrier_at_25_C_kJ_per_mol": {"ωB97M-V": 151.9, "PBE0-D3(BJ)": 150.4, "r²SCAN-D4": 135.3, "LC-ωPBE-D3(BJ)": 153.8, "CCSD(T)": 161.0, "ωB97M-V in C-PCM": 160.1}}, "net_reaction": {"about": "That bond's reaction with the neutral reagent, between separate molecules in the continuum with no explicit water, each at 1 mol/L but for water, which is pure. Against eight measured equilibria, ωB97M-V's net reactions are 28 kJ/mol (109%) too favourable for the four in which HF replaces a borate's OH, and 6 (47%) off on average for the rest. Against the NBS tables (Wagman et al., J. Phys. Chem. Ref. Data 11, Suppl. 2, 1982), ωB97M-V in SMD hydrates a lone HF 14 kJ/mol (43%) too weakly, and a water 4 kJ/mol (16%) too strongly, which by itself makes the side with HF too high.", "smiles": "C[Si](O)(O)F + F >> C + O[Si](O)(F)F", "free_energy_at_25_C_kJ_per_mol": {"ωB97M-V": -122.6, "PBE0-D3(BJ)": -116.4, "r²SCAN-D4": -130.4, "LC-ωPBE-D3(BJ)": -116.3, "CCSD(T)": -126.2, "ωB97M-V in C-PCM": -128.7}, "energy_without_thermal_terms_by_ωB97M-V_kJ_per_mol": -120.8}, "other_saddles_or_held_points": {"about": "These are the structures' own B3LYP-D4 energies, with no thermal terms, above the reactants' complex. None is on the paths above.", "list": [{"between": ["the reactants' complex", "an adduct"], "is_a_saddle": true, "energy_kJ_per_mol": 94.2, "changing_bonds_ang": ["Si–O 1.96", "F–H 1.07", "O–H 1.30"]}, {"between": ["the reactants' complex", "the products' complex"], "is_a_saddle": true, "energy_kJ_per_mol": 158.2, "changing_bonds_ang": ["Si–C 2.04", "Si–F 1.73", "C–H 1.34", "O–H 1.30"]}]}, "starts_in_the_search": 8550, "series": ["Si–CH₃, with OH or F on the centre, in which what changes is the number of F groups on the centre", "Si(OH)₂F–CH₃ with each etchant"], "structures_ang": {"the separate cluster": ["C 1.199 0.832 0.061", "Si -0.300 -0.211 0.174", "O -0.021 -1.671 -0.510", "O -1.580 0.573 -0.477", "F -0.668 -0.489 1.735", "H 2.050 0.339 0.557", "H 1.465 1.008 -0.993", "H 1.029 1.806 0.545", "H -0.723 -2.337 -0.564", "H -2.451 0.149 -0.529"], "the reactants' complex": ["O 1.384 1.030 0.781", "Si -0.025 1.542 0.139", "O -0.601 0.481 -0.971", "F -1.164 1.522 1.302", "C 0.126 3.270 -0.459", "F 1.667 -1.637 0.843", "O -0.378 -2.471 1.647", "O 1.115 -1.358 -1.829", "O -2.244 -1.460 0.129", "H 1.543 0.061 0.873", "H 0.046 -0.158 -1.392", "H 0.463 3.935 0.351", "H -0.845 3.637 -0.828", "H 0.855 3.329 -1.283", "H 0.686 -2.037 1.247", "H -1.129 -2.100 1.073", "H -0.539 -2.156 2.553", "H 1.464 -1.573 -0.937", "H 1.878 -1.031 -2.331", "H -2.542 -2.078 -0.556", "H -1.761 -0.747 -0.351"], "saddle 1": ["O 0.193 1.054 -1.581", "Si -0.312 1.818 -0.181", "O -1.575 2.880 -0.311", "F 0.875 2.980 -0.246", "C 0.078 1.037 1.456", "F -1.884 0.359 -0.315", "O 2.326 -0.664 -1.216", "O 0.921 -2.558 0.084", "O -1.496 -1.889 0.393", "H 1.635 0.007 -1.427", "H -2.444 2.451 -0.321", "H -0.832 0.878 2.053", "H 0.774 1.665 2.032", "H 0.553 0.055 1.304", "H -0.440 0.391 -1.897", "H 1.357 -2.676 0.942", "H 2.668 -0.957 -2.074", "H 1.462 -1.872 -0.398", "H -0.487 -2.138 0.279", "H -1.707 -1.956 1.341", "H -1.665 -0.864 0.085"], "intermediate 1": ["O -1.254 -0.576 -0.572", "Si -0.138 0.575 -1.174", "O 0.242 1.862 -0.137", "F -1.476 1.488 -1.830", "C 0.642 0.379 -2.860", "F 1.109 -0.342 -0.363", "O 1.254 -2.211 1.579", "O -0.255 1.277 2.500", "O -1.041 -1.094 1.931", "H -2.167 -0.387 -0.838", "H -0.293 2.651 -0.315", "H 0.759 1.363 -3.341", "H 1.621 -0.119 -2.834", "H -0.029 -0.211 -3.508", "H 1.360 -1.634 0.789", "H 1.246 -3.120 1.240", "H -0.185 -1.652 1.926", "H 0.007 1.553 1.583", "H 0.563 1.296 3.021", "H -0.750 -0.165 2.275", "H -1.217 -0.934 0.929"], "saddle 2": ["O -0.743 -1.413 0.365", "Si 0.192 -0.565 1.437", "O 1.205 -1.396 2.472", "F -1.035 -0.575 2.591", "C 0.178 1.471 1.681", "F 1.439 -0.277 0.307", "O 0.226 -1.800 -2.240", "O -0.282 0.889 -2.574", "O -1.485 1.435 -0.318", "H -0.354 -1.557 -0.524", "H 2.094 -1.543 2.119", "H -0.593 1.989 2.267", "H 0.766 2.162 1.060", "H 0.906 1.125 2.442", "H -0.037 -0.066 -2.525", "H -0.283 -2.401 -2.807", "H -2.228 0.811 -0.253", "H 1.147 -2.092 -2.323", "H 0.560 1.365 -2.644", "H -0.653 1.208 0.663", "H -1.022 1.231 -1.197"], "the products' complex": ["O -0.536 -1.382 -2.123", "Si 1.047 -1.423 -1.879", "O 1.559 -1.478 -0.362", "F 1.658 -2.688 -2.656", "C -0.199 2.042 -0.784", "F 1.741 -0.191 -2.642", "O -0.010 -0.902 1.676", "O 0.426 1.549 2.754", "O -2.118 -0.957 -0.082", "H -1.179 -1.231 -1.360", "H 0.975 -1.250 0.422", "H 0.219 1.203 -0.212", "H -0.899 1.658 -1.539", "H -0.732 2.717 -0.097", "H 1.372 1.764 2.770", "H -1.462 -0.945 0.657", "H 0.021 -1.551 2.396", "H 0.042 2.198 2.142", "H 0.165 -0.017 2.094", "H -2.704 -1.706 0.106", "H 0.615 2.589 -1.280"], "saddle 3": ["O -0.620 2.292 1.431", "Si -0.710 0.788 0.731", "O 0.669 -0.135 0.741", "F -1.480 0.025 2.017", "C -1.944 0.482 -0.620", "F 0.349 1.860 -0.796", "O 1.032 -1.979 2.705", "O 1.090 0.713 -2.705", "O 1.551 -1.485 -1.441", "H -0.993 2.327 2.325", "H 0.753 -0.774 1.494", "H -1.478 -0.063 -1.455", "H -2.793 -0.112 -0.249", "H -2.330 1.432 -1.019", "H 1.937 -1.944 3.054", "H 1.218 -1.073 -0.600", "H 0.466 -1.853 3.482", "H 0.368 0.631 -3.351", "H 0.698 1.304 -1.765", "H 0.940 -2.213 -1.632", "H 1.277 -0.223 -2.348"], "intermediate 2": ["O -0.452 0.672 1.205", "Si -1.342 -0.501 0.402", "O 0.149 -0.640 -0.823", "F -2.560 -0.513 1.588", "C -2.445 -0.093 -1.036", "F -0.973 -2.066 0.739", "O 2.418 -1.569 0.166", "O 0.897 1.663 -1.925", "O 2.258 0.642 1.731", "H -0.902 1.028 1.987", "H 0.418 0.221 -1.257", "H -1.963 0.618 -1.724", "H -3.408 0.323 -0.709", "H -2.647 -1.013 -1.610", "H 0.992 -1.056 -0.465", "H 2.312 -2.382 0.684", "H 2.499 -0.840 0.833", "H 0.412 1.871 -2.740", "H 0.684 2.392 -1.321", "H 2.367 0.548 2.689", "H 1.283 0.696 1.586"], "saddle 4": ["O -0.708 2.620 1.495", "Si 0.085 1.334 0.782", "O 0.223 1.279 -0.868", "F 1.607 2.075 0.921", "C 0.835 -0.060 2.084", "F -1.334 0.413 0.823", "O -0.582 -2.358 -1.199", "O 1.536 -1.319 -0.082", "O -1.711 -0.122 -2.339", "H -0.139 3.382 1.675", "H -0.499 0.815 -1.342", "H 0.308 -0.988 2.346", "H 1.890 -0.079 2.389", "H 0.376 0.695 2.753", "H -1.644 -0.025 -3.303", "H -0.397 -3.028 -1.874", "H -1.034 -1.620 -1.673", "H 0.738 -1.740 -0.546", "H 1.101 -0.515 0.851", "H -2.646 0.037 -2.133", "H 1.995 -0.795 -0.760"]}, "run_times": ["search by a learned potential (OrbMol-v2) plus a model of solvation, 3 runs (11 to 21 atoms): 125 to 1,026 s each on 16 vCPUs (AMD EPYC).", "convergence of saddles, with the descents to their ends, by B3LYP-D4 in C-PCM water, in PySCF, 6 runs (21 atoms): 301 to 810 s each on 8 vCPUs (AMD EPYC, Intel Xeon).", "relaxation of the lowest candidates by B3LYP-D4 in C-PCM water, in PySCF, 5 runs (21 atoms): 171 to 549 s each on 8 vCPUs (AMD EPYC).", "vibrations by B3LYP-D4 in C-PCM water, in PySCF, 8 runs (21 atoms): 314 to 418 s each on 16 vCPUs (AMD EPYC).", "def2-TZVPD single points in PySCF, in four functionals in SMD water, and in ωB97M-V also in C-PCM and a vacuum, 18 runs (2 to 21 atoms): 11 to 525 s each on 4 vCPUs (AMD EPYC, Intel Xeon).", "search by a learned potential (OrbMol-v2) plus a model of solvation, 4 runs (2 to 10 atoms): 11 to 195 s each on 4 vCPUs (AMD EPYC).", "relaxation of the lowest candidates by B3LYP-D4 in C-PCM water, in PySCF, 9 runs (2 to 11 atoms): 12 to 117 s each on 4 vCPUs (AMD EPYC, Intel Xeon).", "vibrations by B3LYP-D4 in C-PCM water, in PySCF, 6 runs (2 to 11 atoms): 7 to 127 s each on 4 vCPUs (AMD EPYC, Intel Xeon)."]}